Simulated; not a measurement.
{"formula": "BaRuVO6", "space_group": "P312", "property": "magnetic ordering temperature, exchange couplings and magnons", "method": {"name": "r²SCAN linear response, with a classical Monte Carlo", "program": "The DFT code and UppASD 6.0.2", "known_error": "On insulators it came within a fifth of the measured ordering temperature for 10 of 16 in our first test, but within a quarter for only 3 of 11 in a second, where it gave 0.5 to 5 times the measured one."}, "notes": ["These values belong to the calculated collinear order, which may well not be the real one, and another order would have others.", "The spins are turned slightly, with all the electrons free to relax, and the energy is mapped on E = −Σ J e·e over pairs of unit vectors, so a positive J favours parallel spins.", "The response is on a k-mesh of 72 points, with 192 empty bands and a smearing of 0.05 eV.", "The model leaves out anisotropy, which can hold a collinear order against a small gain.", "The Curie–Weiss temperature is much rougher than an ordering temperature, and can have the wrong sign where couplings compete.", "A coupling's neighbours are the number of such pairs that an atom of its first site has, on average.", "With the same couplings, quantum spins S would have mean-field and Curie–Weiss temperatures (S + 1)/S times as large as these classical ones.", "The remaining notes are on the crystal's structure and ground state.", "r²SCAN can choose the wrong magnetic order, or give one to a crystal that really has none."], "caution": "Some of these results are doubtful; see the notes after them.", "structure": {"cell": {"a": 5.124, "c": 5.697}, "sites": [["Ba", "1a", 0, 0, 0], ["Ru", "1d", "1/3", "2/3", 0.5], ["V", "1f", "2/3", "1/3", 0.5], ["O", "6l", 0.3969, 0.009, 0.312]], "relaxed_in": "r²SCAN", "starting_structure": "a calculated one from the Alexandria database"}, "values": {"neel_temperature_K": null, "mean_field_temperature_K": null, "curie_weiss_temperature_K": -133, "model_keeps_the_order": false, "magnon_bandwidth_meV": null, "mean_spins_with_what_they_induce_μB": {"Ru": 2.9}, "chief_couplings": [{"pair": "Ru–Ru", "distance_Å": 5.12, "neighbours": 6, "spins": "67% opposed", "J_meV": -5.52}, {"pair": "Ru–Ru", "distance_Å": 5.7, "neighbours": 2, "spins": "parallel", "J_meV": -0.2}, {"pair": "Ru–Ru", "distance_Å": 7.66, "neighbours": 4, "spins": "opposed", "J_meV": -0.24}, {"pair": "Ru–Ru", "distance_Å": 7.66, "neighbours": 2, "spins": "parallel", "J_meV": -0.18}, {"pair": "Ru–Ru", "distance_Å": 7.66, "neighbours": 6, "spins": "67% opposed", "J_meV": 0.01}, {"pair": "Ru–Ru", "distance_Å": 8.88, "neighbours": 2, "spins": "parallel", "J_meV": 0.33}, {"pair": "Ru–Ru", "distance_Å": 8.88, "neighbours": 4, "spins": "opposed", "J_meV": -0.06}]}, "ground_state": {"method": "r²SCAN", "program": "dft", "energy_above_hull_meV_per_atom": 83, "magnetic_order": "antiferromagnetic"}, "notes_on_the_results": {"notes": ["In this calculation it is an insulator.", "All of one atom's couplings add up to: Ru +11.4 meV. In such a sum each counts as positive where it favours this order. The model fades them out between 7 and 14 Å, and each sum is of the faded ones, though the chief couplings are given whole. Pairs that the crystal's symmetry relates have different couplings in this order, which no Heisenberg model on a rigid lattice would give. The couplings are therefore averaged, and then add up to: Ru +11.1 meV. In the model, parallel spins lie 23 meV per spin above this order, with the structure held.", "Cooled in UppASD, the model ends in a spiral or canted state, 3.5 meV per spin below this order. That gain is 38.6% of the cooled state's energy. In that state the Ru–Ru pairs at 5.12 Å that are parallel in this order have a mean cosine of −0.50, and the Ru–Ru pairs at 5.12 Å that are opposed in this order have a mean cosine of −0.50. That is for the averaged couplings. With those that were calculated, a small turn lowers this order's energy markedly, so a canted state or another order may lie lower.", "In a classical Monte Carlo (UppASD) the cooled state orders at 32 K, against 70 K in mean field. Since that state isn't the collinear order that was calculated, neither of its temperatures is given as a value. Couplings from small turns may not hold so far from the calculated order, so they suggest only that turning some spins would lower it.", "In our tests this response put near neighbours' couplings up to about 4 meV too far in favour of the order that it started from. With couplings as weak as these, that can decide whether the order is stable, and raise its temperature and its magnons' energies and speeds.", "The remaining notes are on the crystal's structure and ground state.", "A non-collinear magnetic order, of which none was calculated, is likely to be lower.", "Without a U, the gap in r²SCAN of a compound with moments on an open d shell can be several times too narrow.", "The ground state leaves out spin–orbit coupling, which is strong on Ru, and can change or remove the moments, and with them the order and any gap."]}, "run_times": {"this_property": ["r²SCAN single point (18 atoms, 60 k-points, spin-polarised, light settings): 11 s on 16 vCPUs (AMD EPYC).", "r²SCAN single point with exchange couplings (18 atoms, 72 k-points, spin-polarised): 3.9 min on 16 vCPUs (AMD EPYC).", "UppASD, classical Heisenberg Monte Carlo temperature scan with the model's ground state (2 spins and 82 couplings per cell, supercells of some thousands of spins): 54 s on 16 vCPUs (AMD EPYC).", "Together these used 79 vCPU-minutes."]}}